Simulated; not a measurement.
{"formula": "SrRh5As2", "space_group": "Immm", "property": "surface energy and work function", "of": {"face": "(1 0 3)", "termination": "As, with 2 Rh at 0.56 Å beneath it as cut"}, "method": {"name": "r²SCAN on a slab", "program": "dft", "known_error": "In our r²SCAN tests, work functions were 0.2 eV too low on average and up to 0.7 (37 faces of 16 crystals), and five elements' mean surface energies within 21% of measurement; compounds' are untested."}, "notes": ["The surface stress is rough: in our test on one face of a metal, it went from 0.8 to 1.9 N/m with the mesh and the thickness.", "The cut breaks 14.9 Rh–Rh (2.81 to 2.92 Å), 11.2 Rh–As (2.35 to 2.56 Å) and 3.7 Sr–As (3.19 Å) bonds per nm², for the two new faces together.", "The slab is bare and stoichiometric. A learned potential (PET-OMat) chose its cut and starting positions, from which r²SCAN relaxed it. A reconstruction may have been missed, and no other thickness was tried."], "values": {"surface_energy_J_per_m2": 1.31, "work_function_eV": 4.13, "tensile_surface_stress_averaged_over_directions_N_per_m": 1.2, "outer_atoms_move_out_from_slab_middle_A": {"As": -0.04}}, "structure": {"cell": {"a": 3.958, "b": 7.006, "c": 9.711}, "sites": [["Sr", "2a", 0, 0, 0], ["Rh", "2d", 0.5, 0, 0.5], ["Rh", "8l", 0, 0.1932, 0.3499], ["As", "4j", 0.5, 0, 0.2576]], "relaxed_in": "r²SCAN", "starting_structure": "a calculated one from the Alexandria database", "slab": {"atoms": 40, "thickness_A": 12.5, "surface_cell": {"a": 7.01, "b": 8.43, "gamma": 114.5}}}, "ground_state": {"method": "r²SCAN", "program": "dft", "energy_above_hull_meV_per_atom": 28, "magnetic_order": "none"}, "run_times": {"this_property": ["The learned potential PET-OMat, first guess at the structure, which DFT may not use (8 atoms): 10 s on 4 vCPUs (AMD EPYC).", "The learned potential PET-OMat, screening and relaxations of candidate slabs, 3 runs (at most 112 atoms): from 29 s (1 face) to 4.3 min (14 faces) on 16 vCPUs (AMD EPYC), summing to 5.9 min.", "r²SCAN relaxation in a fixed cell, 4 runs (cell with vacuum): from 75 s (24 atoms, 60 k-points, 6 steps) to 1.7 min (48 atoms, 30 k-points, 6 steps) on 16 vCPUs, summing to 6.1 min.", "r²SCAN single point, 8 runs: from 29 s (8 atoms, 1,664 k-points) to 2.6 min (48 atoms, 63 k-points, cell with vacuum) on 16 vCPUs (Intel Xeon), summing to 12 min.", "Together these used 6.3 vCPU-hours.", "These runs were for 4 cuts of its faces together."]}}